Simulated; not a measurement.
{"formula": "Ag6MoBr12", "space_group": "R-3", "property": "magnetic ground state among collinear orders", "method": {"name": "r²SCAN+rVV10", "program": "dft", "known_error": "On oxides and halides that come out as metals without a U in our tests, it told rightly whether a magnet has a net moment or is an antiferromagnet in 25 of 44, and gave moments to 32 of 38 that have no magnetic order. Its competing phases and elements may have used any of our builds. Put on one zero, their energies agreed within 0.13 meV per atom in nine of ten, but about one magnetic run in fifty ended in another state."}, "notes": ["The moments are spins alone, and a site's is that within a sphere whose radius is about 0.4 of its atom's shortest bond. That holds only a third to three quarters of a 4d or 5d ion's spin.", "A label such as Br1 counts that element's sites, in the structure's order.", "The polarisation is averaged over about 0.1 eV.", "Without a U, r²SCAN+rVV10 can turn an insulating oxide or halide with moments into a metal.", "r²SCAN+rVV10 can give a metal moments that are too large, or that the real one lacks, and can choose the wrong order."], "caution": "Some of these results are doubtful; see the notes after them.", "structure": {"cell": {"a": 12.026, "c": 12.139}, "sites": [["Ag", "18f", 0.0197, 0.2567, 0.6174], ["Mo", "3a", 0, 0, 0], ["Br", "18f", 0.0075, 0.2055, 0.38], ["Br", "18f", 0.0248, 0.1799, 0.8802]], "relaxed_in": "r²SCAN+rVV10", "starting_structure": "a calculated one from the Alexandria database"}, "values": {"magnetic_order": "ferrimagnetic", "kind_of_order_is_decided_in_this_method": false, "net_moment_μB_per_formula_unit": 0.05, "magnetisation_T": 0.001, "site_moments_μB": {"Ag": -0.07, "Mo": 0.88, "Br1": -0.07}, "spin_polarisation_at_fermi_level_percent": 61, "list_of_orders": [{"order": "spins opposed in 1/3 of the Mo–Mo pairs at 8.04 Å", "energy_meV_per_magnetic_atom": -2.4}, {"order": "parallel spins on Mo", "energy_meV_per_magnetic_atom": 0}, {"order": "spins opposed in all of the Mo–Mo pairs at 8.04 Å", "energy_meV_per_magnetic_atom": 4.8}, {"order": "no moments", "energy_meV_per_magnetic_atom": 47}]}, "ground_state": {"method": "r²SCAN+rVV10", "program": "dft", "energy_above_hull_meV_per_atom": 28}, "notes_on_the_results": {"notes": ["By their coarse meshes of k-points, the list's energies can be several meV off.", "The crystal's relaxation moved far from the starting structure.", "The crystal's strongest bonds, judged by their lengths, formed layers before its relaxation, and now form a three-dimensional network.", "The magnetic order is undecided, since the lowest states are too close to rank with confidence. The values are for one of them. The sites' moments are largely cancelled by an opposed spin that is spread over the other atoms and between them.", "No state is clearly lower than this one, of those found from 20 collinear starts. The list's distances and energies, per Mo, are from rougher runs with fewer k-points, on the structure relaxed from parallel spins. With the full k-points, and relaxed only where that promised a gain, the best other state lies 1.5 meV per Mo lower. That is so slight that the state that parallel spins led to is shown by convention.", "It isn't a half-metal: the spin of the negative moments has a gap of 0.82 eV, but the Fermi level lies 0.09 eV below it."]}}